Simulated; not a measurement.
{"formula": "CrFeCo6", "space_group": "P-6m2", "property": "magnetic moments under pressure", "method": {"name": "r²SCAN, from cells of slightly less and more volume with the shape and atoms relaxed, at 0 K", "program": "dft", "known_error": "In our tests of r²SCAN on three strongly magnetic metals, the net moment's fall with pressure was within 12% of the measured one in two of them, but three times too small in YFe₂, and in 29 crystals whose d ln m/d ln V was 1 or more, another meta-GGA found no magnetic order in half, and typically differed by a factor of two in the rest."}, "notes": ["The remaining notes are on the crystal's structure and ground state.", "r²SCAN puts the magnetic metals Cr, Fe and Co too low in energy beside many of their compounds, so one that has been made can seem unstable, most of all where that element is among its competing phases.", "r²SCAN can give a metal moments that are too large, or that the real one lacks, and can choose the wrong order."], "caution": "Some of these results are doubtful; see the notes after them.", "structure": {"cell": {"a": 5.007, "c": 4.067}, "sites": [["Cr", "1a", 0, 0, 0], ["Fe", "1d", "1/3", "2/3", 0.5], ["Co", "3j", 0.5014, 0.4986, 0], ["Co", "3k", 0.8301, 0.1699, 0.5]], "relaxed_in": "r²SCAN", "starting_structure": "a calculated one from the Alexandria database"}, "values": {"log_moment_slope_with_log_volume": 0.94, "hydrostatic_bulk_modulus_GPa": 188}, "ground_state": {"method": "r²SCAN", "program": "dft", "energy_above_hull_meV_per_atom": 173, "magnetic_order": "ferrimagnetic"}, "notes_on_the_results": {"notes": ["With 2% less and more volume (steps of 0.02 in ln V), and the shape and atoms relaxed, in the same magnetic order, the pressure changes by +3.94 and −3.60 GPa, which is a bulk modulus of 188 GPa. Each 1% of volume changes a by 0.31% and c by 0.38%.", "The integral of the spin density's size, which is 2.15 μB per atom, changes by −1.92% when squeezed and by +1.83% when stretched, so d ln m/d ln V is 0.94. The net moment changes by −0.091 and +0.088 μB per formula unit.", "Its elastic constants didn't settle whether the structure is mechanically stable, and these results are for it with its symmetry kept."]}, "run_times": {"this_property": ["r²SCAN relaxation in a fixed cell, 5 runs (8 atoms, 1,200 k-points, spin-polarised): from 15 s to 39 s (both of those: 3 steps) on 16 vCPUs, summing to 2.1 min."]}}